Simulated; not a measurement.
{"formula": "CsSi3As3", "space_group": "Pbam", "property": "spin–orbit splittings at the band edges", "method": {"name": "r²SCAN with spin–orbit coupling", "program": "dft", "known_error": "In our tests on 11 semiconductors with no atom heavier than tellurium, r²SCAN's split-off energies were typically 5% under the measured ones (in Carrier and Wei, arXiv:cond-mat/0403409), while its gaps are usually too narrow, and its spin splittings have had only one test against measurement (Sakano et al., arXiv:1205.3005)."}, "notes": ["The bands, and so the gap, were made self-consistent with spin–orbit coupling, with no atom moved.", "The crystal has an inversion, which with time reversal keeps every level twofold, so no band's spins are split.", "Coordinates of k are in the reciprocal axes of the conventional cell.", "The remaining notes are on the crystal's structure and ground state.", "The gap in r²SCAN+rVV10 is typically 20 to 30% too narrow, by our tests."], "structure": {"cell": {"a": 10.036, "b": 20.604, "c": 3.699}, "sites": [["Cs", "4g", 0.2202, 0.1935, 0], ["Si", "4g", 0.1123, 0.9861, 0], ["Si", "4g", 0.1733, 0.8767, 0], ["Si", "4h", 0.0921, 0.4656, 0.5], ["As", "4g", 0.0865, 0.3925, 0], ["As", "4h", 0.0975, 0.8186, 0.5], ["As", "4h", 0.2189, 0.0371, 0.5]], "relaxed_in": "r²SCAN+rVV10", "starting_structure": "a guess, made by putting other elements into another crystal's structure, and relaxing or resizing it with learned potentials"}, "values": {"r²SCAN_gap_without_the_coupling_eV": 1.51, "r²SCAN_gap_with_the_coupling_eV": 1.51, "valence_top_at": "near k = (0.33, 0, 0.06)", "conduction_bottom_at": "near k = (0.17, 0, 0)", "valence_spin_splitting_meV": 0, "valence_spin_splitting_coefficient_α_eV_Å": 0, "conduction_spin_splitting_meV": 0, "conduction_spin_splitting_coefficient_α_eV_Å": 0}, "ground_state": {"method": "r²SCAN+rVV10", "program": "dft", "energy_above_hull_meV_per_atom": 0, "magnetic_order": "none"}, "notes_on_the_results": {"notes": ["Without the coupling, neither edge is a threefold level that lies clear of the other bands, so no split-off energy is given."]}, "run_times": {"this_property": ["r²SCAN single point (28 atoms, 12 k-points): 22 s on 4 vCPUs (Intel Xeon).", "r²SCAN single point (28 atoms, 48 k-points): 13 s on 16 vCPUs (Intel Xeon).", "r²SCAN single point with band energies, 3 runs (28 atoms, 12 k-points): from 16 s (bands at 27 k-points) to 30 s (bands at 44 k-points) on 16 vCPUs (Intel Xeon), summing to 65 s.", "r²SCAN+SOC single point with band energies (28 atoms, 12 k-points, with a search for the band edges over many further k-points): 43 s on 16 vCPUs (Intel Xeon).", "Together these used 34 vCPU-minutes."]}}